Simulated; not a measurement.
{"formula": "FeAl2O4", "space_group": "Fd-3m", "property": "relaxed structure and ground state", "method": {"name": "MS2", "program": "VASP 6.6.1", "in_general": "The crystal is relaxed with density functional theory in VASP, a plane-wave PAW code, using MS2, a meta-GGA functional, with spin. DFT starts from a learned potential's guess (PET-MAD or PET-OMat) where that lies near the starting structure, and from the starting structure too where the guess goes far. A few collinear magnetic orders are tried wherever a moment survives, and the relaxation keeps the starting symmetry unless such an order lowers it. All this is at 0 K, for perfectly ordered crystals, without zero-point energy, spin–orbit coupling, a Hubbard U or long-range dispersion forces. VASP gives the energies, forces and stresses, and our own optimiser moves the atoms and the cell, with the stress corrected for the finite cutoff. In our tests, runs on one structure settled in states up to 0.17 eV per atom apart, and volumes were up to 8% too small."}, "caution": "Some of these results are doubtful; see the notes after them.", "values": {"volume_Å3_per_atom": 9.61, "density_g_per_cm3": 4.29, "formation_energy_eV_per_atom": -2.562, "band_gap_eV": 1.04, "least_direct_gap_eV": 1.05, "magnetic_order": "antiferromagnetic", "net_spin_moment_μB_per_formula_unit": 0.0, "largest_atomic_spin_moment_μB": 3.19}, "structure": {"origin_choice": 2, "cell": {"a": 8.133}, "sites": [["Fe", "8a", 0.125, 0.125, 0.125], ["Al", "16d", 0.5, 0.5, 0.5], ["O", "32e", 0.2652, 0.2652, 0.2652]], "relaxed_in": "MS2", "starting_structure": "a calculated one from the Materials Project", "before_relaxation": {"space_group": "Fd-3m", "origin_choice": 2, "cell": {"a": 8.127}, "sites": [["Fe", "8a", 0.125, 0.125, 0.125], ["Al", "16d", 0.5, 0.5, 0.5], ["O", "32e", 0.2652, 0.2652, 0.2652]]}}, "notes_on_the_results": {"notes": ["Relaxed FeAl₂O₄: space group Fd-3m, 14 atoms in the primitive cell, 9.61 Å³ per atom, 4.29 g/cm³", "Neighbours: Fe has 4 O at 1.98 Å [FeO₄ tetrahedron]. Al has 6 O at 1.92 Å [AlO₆ octahedron, angles 82 to 98°]. O has 3 Al at 1.92 Å and 1 Fe at 1.98 Å. The shortest Al–Al distance is 2.88 Å, Fe–Al 3.37 Å and Fe–Fe 3.52 Å.", "Formation energy: −2.562 eV per atom, from ferromagnetic bcc Fe (space group Im-3m), fcc Al (space group Fm-3m) and O₂ molecules.", "Magnetism: undecided, since the states that were compared may fill their orbitals differently. The results here are for the one that ends lowest, which is antiferromagnetic, with no net moment. Spins are opposed in all of the Fe–Fe pairs at 3.52 Å. The spins form alternating (100) layers, 2.0 Å apart. The moments within atomic spheres, whose radii are about 0.4 of each atom's shortest bond and so grow with it, are Fe ±3.19, O ±0.05 μB.", "This is the lowest state found from 20 collinear starts. On one structure close to the final one, rougher runs with fewer k-points give the states these energies in meV per Fe, by the share of Fe–Fe pairs that are opposed: this order (all at 3.52 Å and none at 5.70 Å), −442; 3/4 at 3.52 Å and half at 5.70 Å, −439; half at 3.52 Å and all at 5.70 Å, −432; half at 3.52 Å and none at 5.70 Å, −425; parallel, 0. With each relaxed and with the full k-points, this state lies 399 meV per Fe below parallel spins. The list leaves out further states, from −424 up. In the list, the state at 0 is a metal.", "The starting symmetry leaves electrons in a partly filled degenerate level, so strains that split it were tried too, and led to this state. Parallel spins weren't found with it split alike, so the difference between the two isn't a coupling of spins alone, and isn't counted as one.", "That distortion strains the crystal by up to 1.7% and shifts atoms by up to 0.03 Å, which is averaged out in the structure above.", "Band gap (MS2): 1.04 eV, indirect, from X to Γ. The least direct gap is 1.05 eV, at X."]}, "run_times": {"this_calculation": ["VASP, MS2 single point, 20 runs (light settings): from 2.2 min (14 atoms, 5×5×5 k-mesh) to 14 min (28 atoms, 32 k-points, spin-polarised) on 4 vCPUs, summing to 1.7 h.", "VASP, MS2 single point, 8 runs (spin-polarised): from 4.1 min to 14 min (both of those: 14 atoms, 144 k-points) on 16 vCPUs, summing to 60 min.", "The learned potential PET-OMat, finite-difference Hessian to precondition DFT's relaxation, 5 runs: from 9 s to 14 s (both of those: 14 atoms) on 4 vCPUs, summing to 58 s.", "VASP, MS2 relaxation, 5 runs (spin-polarised): from 7.0 min (14 atoms, 5×5×5 k-mesh, 3 steps) to 39 min (28 atoms, 36 k-points, 7 steps) on 16 vCPUs, summing to 1.8 h.", "VASP, MS2 single point with band energies (14 atoms, 144 k-points, bands at 69 k-points, spin-polarised): 18 min on 16 vCPUs (AMD EPYC).", "Together these used 56 vCPU-hours."]}}